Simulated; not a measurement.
{"formula": "CuCr5Se8", "space_group": "F-43m", "property": "relaxed structure and formation energy", "method": {"name": "r²SCAN", "program": "dft", "known_error": "On magnetic metals in our tests, it missed measured formation enthalpies by 0.08 eV per atom and volumes by 2% on average. Its competing phases and elements may have used one too. Put on one zero, their energies agreed within 0.13 meV per atom in nine of ten, but about one magnetic run in fifty ended in another state."}, "notes": ["A learned potential took the relaxation's first steps, and DFT finished it. No distortion of lower symmetry was looked for, except any that an order of spins or orbitals brings, so the crystal may be unstable against one.", "The hull is built from a list of measured and predicted phases of these elements, in the same method. Most of those were relaxed by a learned potential and then loosely by DFT, which in a few left the potential's cell as it was.", "In our tests the cohesive energies of 22 transition metals missed by 0.4 eV per atom on average, and a compound carries its elements' errors in proportion.", "The states at the Fermi level are averaged over about 0.1 eV.", "A label such as Cr1 counts that element's sites, in the structure's order.", "The formation energy is relative to fcc Cu, antiferromagnetic bcc Cr and trigonal Se.", "Our list of phases has no other structure of this formula, so none was compared.", "Without a U, r²SCAN can turn an insulating sulfide or selenide with moments into a metal, as r²SCAN did GaV₄S₈ in our tests, though most such metals had no gap in HSE06 either.", "r²SCAN can give a metal moments that are too large, or that the real one lacks, and can choose the wrong order.", "r²SCAN's large moments on Cr made several metals' volumes over 5% too large in our tests."], "caution": "Some of these results are doubtful; see the notes after them.", "structure": {"cell": {"a": 10.489}, "sites": [["Cu", "4a", 0, 0, 0], ["Cr", "4c", 0.25, 0.25, 0.25], ["Cr", "16e", 0.6275, 0.6275, 0.6275], ["Se", "16e", 0.3842, 0.3842, 0.3842], ["Se", "16e", 0.8676, 0.8676, 0.8676]], "relaxed_in": "r²SCAN", "before_relaxation": {"source": "a calculated one, made by putting other elements into a structure from the Materials Project or the Crystallography Open Database and relaxing it with the learned potential PET-OMat", "space_group": "F-43m", "cell": {"a": 10.514}, "sites": [["Cu", "4a", 0, 0, 0], ["Cr", "4c", 0.25, 0.25, 0.25], ["Cr", "16e", 0.6276, 0.6276, 0.6276], ["Se", "16e", 0.384, 0.384, 0.384], ["Se", "16e", 0.8668, 0.8668, 0.8668]]}}, "values": {"formation_energy_eV_per_atom": -0.756, "energy_above_hull_meV_per_atom": 17, "cohesive_energy_eV_per_atom": 3.72, "band_gap_eV": 0.0, "states_at_fermi_level_per_eV_per_atom": 0.25, "unenhanced_sommerfeld_coefficient_mJ_per_K2_per_mol_of_atoms": 0.59, "density_g_per_cm3": 5.5, "volume_Å3_per_atom": 20.61, "magnetic_order": "ferromagnetic", "kind_of_order_is_decided_in_this_method": true, "net_moment_μB_per_formula_unit": 15.0, "dimensions_of_bonding": 3, "is_polar": false, "nearest_neighbours_Å": {"Cu–Se": 2.41, "Cr–Se": 2.44}, "neighbours": {"Cu": "4 Se at 2.41 Å [CuSe₄ tetrahedron]", "Cr1": "4 Se at 2.44 Å [CrSe₄ tetrahedron]", "Cr2": "6 Se (3 at 2.52 and 3 at 2.56 Å) [CrSe₆ octahedron, angles 84 to 94°]", "Se1": "4 Cr (1 at 2.44 and 3 at 2.56 Å)", "Se2": "1 Cu at 2.41 Å and 3 Cr at 2.52 Å"}, "shortest_distances_of_other_pairs_Å": {"Cr–Cr": 3.64}, "lowest_mixture_of_other_formulas": [{"formula": "Cr2Se3", "space_group": "R-3", "share_of_atoms": 0.714, "formation_energy_eV_per_atom": -0.834, "structure_is_from": "the Materials Project"}, {"formula": "CuCr2Se4", "space_group": "Fd-3m", "share_of_atoms": 0.25, "formation_energy_eV_per_atom": -0.709, "structure_is_from": "the Materials Project"}, {"formula": "Cu", "share_of_atoms": 0.036}], "energy_above_that_mixture_meV_per_atom": 17}, "notes_on_the_results": {"notes": ["Through its 4 Se, Cu shares corners with 12 Cr. Through its 4 Se, Cr1 shares corners with 12 Cr (Cr–Se–Cr 121°). Through its 6 Se, Cr2 shares edges with 6 Cr, and corners with 3 Cu and 3 Cr (Cr–Se–Cr 121°).", "The Cr ions lie on a symmetry axis and, by a rough count from the net moment, may have their d level partly filled, and no run started from a Jahn–Teller distortion that alternates from ion to ion. So r²SCAN could have missed a gap that needs such a distortion, or an order of the orbitals or charges.", "Its electrons could fill whole bands, but these overlap the next by at least 0.82 eV."]}, "run_times": {"relaxation_and_ground_state": ["The learned potential PET-OMat, first guess at the structure, which DFT may not use (14 atoms): 8 s on 4 vCPUs (Intel Xeon).", "r²SCAN single point, 4 runs (14 atoms, spin-polarised): from 16 s (3×3×3 k-mesh) to 25 s (128 k-points, light settings) on 4 vCPUs (AMD EPYC), summing to 85 s.", "r²SCAN single point, 11 runs (spin-polarised): from 16 s (14 atoms, 5×5×5 k-mesh, light settings) to 71 s (28 atoms, 64 k-points, light settings) on 16 vCPUs (AMD EPYC), summing to 6.9 min.", "r²SCAN relaxation, 3 runs (spin-polarised): from 19 s (14 atoms, 5×5×5 k-mesh, 5 steps) to 68 s (28 atoms, 64 k-points, 5 steps) on 16 vCPUs (AMD EPYC), summing to 1.9 min.", "r²SCAN single point with band energies, 2 runs (14 atoms, 7×7×7 k-mesh, spin-polarised): 25 s (bands at 2 k-points) and 30 s (bands at 47 k-points) on 16 vCPUs (AMD EPYC).", "Together these used 2.7 vCPU-hours."]}}